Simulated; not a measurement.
{"series": "Cl in place of Si at the grain boundaries of MoSi2 (C11b)", "what_changes": "the boundary", "about": "These values are gathered from the members' own records, and the series may have further members that aren't given here. A pair of members is compared in the methods that have both. The methods disagree on it if two put it in opposite orders, each by more than any stated margin, and it's otherwise too close to tell if one is within that margin. Signs are counted likewise. A percentage is null where the mean size is within the margin. Agreement between methods doesn't show that they're right.", "quantities": [{"quantity": "segregation energy, in eV: the guest's lowest form at the boundary less its lowest in the bulk, so negative where it's bound", "methods_and_checks": [{"for": ["(103)[010] symmetric tilt boundary", "(211) twin boundary", "(114)[1-10] symmetric tilt boundary"], "about": "r²SCAN relaxations, from a learned potential's search, with the other methods as single points on those structures, scaled to their own lattices. They're at 0 K, with one guest in a small periodic cell. A guest is kept to its named sort of site, in the bulk too, though it may prefer another. In our tests on 6 cases in conducting compounds, twice the area moved the lowest segregation energy by 0.03 eV on average (3% of the mean size, and at most 0.05 eV), and the change in the work of separation by 0.02 eV on average (2% of the mean size, and at most 0.03 eV). Harder searches on other potentials found a form over 0.05 eV lower, in the bulk or at the boundary, in 1 of 20 random cases, and on the faces in 1 of 20. The wider cells were of NiAl, RuAl and TiN, the searches were in those, ZrN and TaN, and neither had a silicide or an antisite. The perfect crystal's energy, from which a segregation energy counts, is corrected to a cell of 432 sites, by a method's own change there, or else by that of r²SCAN (or RPBE, for RPBE+D4). In MoSi2 and WSi2 a defect's energy can converge slowly with the cell's size. So a weak binding's sign may differ at a lower coverage. Too few measurements could be compared to pass or fail our segregation energies in conducting compounds. Against the only one, a loosely measured free energy in NiAl, r²SCAN bound the guest too strongly, by 438% of the measured size."}, {"for": ["(112)[1-10] symmetric tilt boundary"], "about": "r²SCAN relaxations, from a learned potential's search, with the other methods as single points on those structures, scaled to their own lattices. They're at 0 K, with one guest in a small periodic cell. A guest is kept to its named sort of site, in the bulk too, though it may prefer another. In our tests on 6 cases in conducting compounds, twice the area moved the lowest segregation energy by 0.03 eV on average (3% of the mean size, and at most 0.05 eV), and the change in the work of separation by 0.02 eV on average (2% of the mean size, and at most 0.03 eV). Harder searches on other potentials found a form over 0.05 eV lower, in the bulk or at the boundary, in 1 of 20 random cases, and on the faces in 1 of 20. The wider cells were of NiAl, RuAl and TiN, the searches were in those, ZrN and TaN, and neither had a silicide or an antisite. In MoSi2 and WSi2 a defect's energy can converge slowly with the cell's size. So a weak binding's sign may differ at a lower coverage. For Si sites at this twin the two cells' errors mostly cancel, so the perfect crystal's usual cell is kept. Too few measurements could be compared to pass or fail our segregation energies in conducting compounds. Against the only one, a loosely measured free energy in NiAl, r²SCAN bound the guest too strongly, by 438% of the measured size."}], "members": [{"member": "(103)[010] symmetric tilt boundary", "r²SCAN": -1.44, "PBEsol": -1.22, "RPBE": -1.24}, {"member": "(211) twin boundary", "r²SCAN": -1.79, "PBEsol": -1.53, "RPBE": -1.59}, {"member": "(112)[1-10] symmetric tilt boundary", "r²SCAN": -1.31, "PBEsol": -1.06, "RPBE": -1.04}, {"member": "(114)[1-10] symmetric tilt boundary", "r²SCAN": -2.09, "PBEsol": -1.76, "RPBE": -1.83}], "agreement": {"margin": 0.05, "all methods": {"on_each_member's_sign": {"agree": 4, "disagree": 0}, "on_each_pair's_order": {"agree": 6, "disagree": 0}}, "PBEsol against r²SCAN": {"on_each_member's_sign": {"agree": 4, "disagree": 0}, "on_each_pair's_order": {"agree": 6, "disagree": 0}, "mean_difference": 0.265, "mean_absolute_difference_as_percent_of_the_mean_size": 16.0, "mean_absolute_difference_in_changes_between_members_as_percent_of_their_mean_size": 12.6}, "RPBE against r²SCAN": {"on_each_member's_sign": {"agree": 4, "disagree": 0}, "on_each_pair's_order": {"agree": 6, "disagree": 0}, "mean_difference": 0.232, "mean_absolute_difference_as_percent_of_the_mean_size": 14.0, "mean_absolute_difference_in_changes_between_members_as_percent_of_their_mean_size": 10.0}}}, {"quantity": "change in the ideal work of separation, in eV for each guest, when the boundary is parted into two free faces, with the guest in its lowest form on or just under either face", "methods_and_checks": ["r²SCAN relaxations, from a learned potential's search, with the other methods as single points on those structures, scaled to their own lattices. They're at 0 K, with one guest in a small periodic cell. A guest is kept to its named sort of site, in the bulk too, though it may prefer another. In our tests on 6 cases in conducting compounds, twice the area moved the lowest segregation energy by 0.03 eV on average (3% of the mean size, and at most 0.05 eV), and the change in the work of separation by 0.02 eV on average (2% of the mean size, and at most 0.03 eV). Harder searches on other potentials found a form over 0.05 eV lower, in the bulk or at the boundary, in 1 of 20 random cases, and on the faces in 1 of 20. The wider cells were of NiAl, RuAl and TiN, the searches were in those, ZrN and TaN, and neither had a silicide or an antisite. Too few measurements could be compared to pass or fail our changes to cohesion in conducting compounds. r²SCAN had the right sign for 0 of 2 guests that mechanical tests find to strengthen NiAl's boundaries, or for 2 of 2 with the guest left where the cut finds it. No other compound was checked."], "members": [{"member": "(103)[010] symmetric tilt boundary", "r²SCAN": -4.29, "PBEsol": -3.67, "RPBE": -4.02}, {"member": "(211) twin boundary", "r²SCAN": -3.69, "PBEsol": -3.28, "RPBE": -3.51}, {"member": "(112)[1-10] symmetric tilt boundary", "r²SCAN": -3.9, "PBEsol": -3.54, "RPBE": -3.96}, {"member": "(114)[1-10] symmetric tilt boundary", "note": "In r²SCAN, on the faces, the cell without the guest is magnetic, which may be an artefact. So its faces are metastable, and the value of a guest that disturbs them is unsure by up to about 0.4 eV.", "r²SCAN": -4.25, "PBEsol": -3.78, "RPBE": -4.18}], "agreement": {"margin": 0.05, "all methods": {"on_each_member's_sign": {"agree": 4, "disagree": 0}, "on_each_pair's_order": {"agree": 5, "disagree": 0, "too_close_to_tell": 1}}, "PBEsol against r²SCAN": {"on_each_member's_sign": {"agree": 4, "disagree": 0}, "on_each_pair's_order": {"agree": 5, "disagree": 0, "too_close_to_tell": 1}, "mean_difference": 0.465, "mean_absolute_difference_as_percent_of_the_mean_size": 11.5, "mean_absolute_difference_in_changes_between_members_as_percent_of_their_mean_size": 39.1}, "RPBE against r²SCAN": {"on_each_member's_sign": {"agree": 4, "disagree": 0}, "on_each_pair's_order": {"agree": 5, "disagree": 0, "too_close_to_tell": 1}, "mean_difference": 0.115, "mean_absolute_difference_as_percent_of_the_mean_size": 3.6, "mean_absolute_difference_in_changes_between_members_as_percent_of_their_mean_size": 51.2}}}]}